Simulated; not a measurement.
{"formula": "Ba2YInTe5", "space_group": "Cmc2_1", "property": "the band gap in LAK, TASK, mTASK or HLE17, semilocal stand-ins for a hybrid", "method": {"name": "a meta-GGA made for gaps, starting from the crystal as relaxed in r²SCAN+rVV10", "program": "VASP 6.6.1", "settings": {"functional": "TASK"}, "run_in": "TASK", "in_general": "Each meta-GGA is self-consistent on the ground state's structure and magnetic order, without spin–orbit coupling. Against measured gaps, our mean signed errors for s–p semiconductors and for insulators over 4.5 eV were: TASK +0.1 and −0.5 eV, mTASK +0.4 and +0.5, LAK −0.2 and −2.4, HLE17 −0.3 and −1.7, and r²SCAN −0.6 and −2.5. All were low for oxides with empty d shells, and TASK averaged −0.7 in oxides and fluorides. VASP gives the levels, and our own scripts find the band edges. Any check in GPAW calls Libxc through a wrapper of our own for LAK and HLE17, and makes some of its PAW files afresh."}, "values": {"band_gap_in_TASK_in_eV": 1.51, "excess_of_the_least_direct_gap_over_the_band_gap_in_TASK_in_eV": 0}, "structure": {"cell": {"a": 4.545, "b": 20.228, "c": 14.189}, "sites": [["Ba", "4a", 0, 0.1191, 0], ["Ba", "4a", 0, 0.1304, 0.3663], ["Y", "4a", 0, 0.2088, 0.6642], ["In", "4a", 0, 0.444, 0.249], ["Te", "4a", 0, 0.049, 0.6316], ["Te", "4a", 0, 0.2922, 0.0207], ["Te", "4a", 0, 0.3097, 0.3174], ["Te", "4a", 0, 0.3563, 0.681], ["Te", "4a", 0, 0.4956, 0.921]], "relaxed_in": "r²SCAN+rVV10", "starting_structure": "a measured one from the Crystallography Open Database"}, "notes_on_the_results": {"notes": ["Band gap in TASK, by VASP, on the structure that r²SCAN+rVV10 gave: 1.51 eV, direct, at Γ.", "Band gap in r²SCAN+rVV10 itself, by our DFT code in the ground state: 1.06 eV, direct, at Γ."]}, "run_times": {"this_calculation": ["VASP, TASK ground state and band-edge search (18 atoms, 20 k-points): 21 min on 16 vCPUs (AMD EPYC)."]}}